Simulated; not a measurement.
{"formula": "SrZrF6", "space_group": "Cmme", "property": "Seebeck coefficient against doping and temperature", "of": {"carriers": "electrons"}, "method": {"name": "Boltzmann equation at a constant relaxation time, on HSE06's bands with spin–orbit coupling, as our own script fitted them to its levels and r²SCAN's", "program": "The DFT code and BoltzTraP2 26.3.1", "known_error": "In our only tests with gaps over 1 eV in r²SCAN, on three oxides and TiCoSb, whose gaps reach 2.2 eV, it fell short of all 14 measured coefficients, typically by a third."}, "notes": ["BoltzTraP2 interpolated the bands from 89 k-points that symmetry leaves distinct, and misses further points near the edges by about 1 meV.", "Each mass is that of one parabolic band with as many electrons and the same conductivity or Seebeck coefficient.", "The values without an axis are for grains of all orientations side by side.", "While one sign of carrier conducts, the coefficient depends on how the relaxation time changes with energy, and not on its length. The second set of values has scattering in proportion to the density of states, which in doped crystals missed measurements by more, nearly always falling short, and sometimes had the wrong sign.", "Doping only moves the Fermi level in the static crystal's bands, which is crude at 10²¹ per cm³. Phonon drag and polarons are left out, and whether the crystal can be so doped or so heated isn't calculated.", "The remaining notes are on the crystal's structure and ground state.", "The gap of a halide in r²SCAN is typically 25 to 35% too narrow, by our tests."], "caution": "Some of these results are doubtful; see the notes after them.", "values": {"net_doping_per_cm3": [1e+18, 1e+19, 1e+20, 1e+21], "seebeck_coefficient_microvolt_per_K": {"300 K": [-765, -566, -368, -171], "600 K": [-810, -611, -413, -212], "900 K": [-835, -636, -438, -238]}, "seebeck_coefficient_with_scattering_by_density_of_states_microvolt_per_K": {"300 K": [-731, -533, -336, -148], "600 K": [-799, -601, -403, -207], "900 K": [-836, -638, -440, -242]}, "seebeck_coefficient_by_axis_microvolt_per_K": {"a": {"300 K": [-783, -584, -386, -188], "600 K": [-820, -622, -423, -221], "900 K": [-837, -639, -440, -239]}, "b": {"300 K": [-747, -549, -350, -150], "600 K": [-793, -594, -396, -196], "900 K": [-826, -627, -429, -230]}, "c": {"300 K": [-748, -549, -352, -164], "600 K": [-818, -620, -422, -226], "900 K": [-854, -656, -458, -260]}}, "conductivity_over_relaxation_time_1e18_per_ohm_m_s": {"300 K": [0.003, 0.03, 0.3, 2.9], "600 K": [0.0023, 0.023, 0.23, 2.2], "900 K": [0.0018, 0.018, 0.18, 1.7]}, "conductivity_over_relaxation_time_by_axis_1e18_per_ohm_m_s": {"a": {"300 K": [0.0045, 0.045, 0.45, 4.5], "600 K": [0.0038, 0.038, 0.38, 3.7], "900 K": [0.0031, 0.031, 0.31, 3.0]}, "b": {"300 K": [0.004, 0.04, 0.39, 3.6], "600 K": [0.0026, 0.026, 0.26, 2.3], "900 K": [0.0019, 0.019, 0.19, 1.8]}, "c": {"300 K": [0.00068, 0.0068, 0.067, 0.59], "600 K": [0.0005, 0.005, 0.05, 0.47], "900 K": [0.00043, 0.0043, 0.042, 0.41]}}, "fermi_level_above_the_conduction_band_bottom_eV": {"300 K": [-0.17, -0.11, -0.05, 0.02], "600 K": [-0.4, -0.27, -0.15, -0.03], "900 K": [-0.63, -0.45, -0.27, -0.08]}, "conductivity_mass_in_electron_masses": {"300 K": [9.3, 9.3, 9.3, 9.8], "600 K": [12, 12, 12, 13], "900 K": [15, 15, 16, 16]}, "seebeck_mass_in_electron_masses": {"300 K": [8.2, 8.2, 8.1, 7.4], "600 K": [5.8, 5.8, 5.7, 5.3], "900 K": [4.7, 4.7, 4.7, 4.4]}, "highest_power_factor_over_relaxation_time_1e10_W_per_m_K2_s": {"300 K": 8.4, "600 K": 9.7, "900 K": 9.7}, "doping_at_that_power_factor_per_cm3": {"300 K": 9e+20, "600 K": 1e+21, "900 K": 1e+21}, "seebeck_coefficient_at_that_power_factor_microvolt_per_K": {"300 K": -181, "600 K": -212, "900 K": -238}, "gap_of_these_bands_eV": 8.72}, "structure": {"cell": {"a": 7.55, "b": 10.946, "c": 5.332}, "sites": [["Sr", "4g", 0, 0.25, 0.4531], ["Zr", "4a", 0.25, 0, 0], ["F", "8m", 0, 0.0764, 0.1543], ["F", "16o", 0.1888, 0.1281, 0.7385]], "relaxed_in": "r²SCAN", "starting_structure": "a calculated one from the Materials Project"}, "ground_state": {"method": "r²SCAN", "program": "dft", "energy_above_hull_meV_per_atom": 0, "magnetic_order": "none"}, "notes_on_the_results": {"notes": ["The electrons are so heavy that they may hop rather than move in bands, which the calculation assumes.", "The bands are r²SCAN's, corrected by a fit to HSE06's own levels at 42 k-points. Near the edges the fit misses a point that is left out of it by about 4 meV, on average.", "The bands have a gap of 8.72 eV, against a gap of 7.18 eV in r²SCAN with spin–orbit coupling.", "Within 0.3 eV of their bottom, the conduction bands have minima at the zone-boundary point k = (0, 1, 0) (one valley) and at a point near k = (0.3, 0, 0) (2 valleys, 0.15 eV higher). Here k is in the reciprocal axes of the conventional cell. Valleys with a barrier of under 15 meV between them count as one.", "The highest power factor is sought among the dopings of 10¹⁷ to 10²¹ per cm³ that give the coefficient the carriers' own sign, and leave the Fermi level within 0.5 eV of the gap. At 600 and 900 K it is still rising at one of those limits."]}, "run_times": {"this_property": ["r²SCAN+SOC single point with band energies, 4 runs (16 atoms, 54 k-points): from 14 s (bands at 12 k-points) to 21 s (bands at 66 k-points) on 16 vCPUs (Intel Xeon), summing to 68 s.", "Gaussian-process model of a hybrid's correction to the bands, 3 runs: 1 to 2 s each on 4 vCPUs (AMD EPYC), summing to 4 s.", "HSE06+SOC single point with band energies, 3 runs (16 atoms, 36 k-points, light settings): from 2.2 min to 3.7 min (both of those: bands at 9 k-points) on 16 vCPUs (Intel Xeon), summing to 8.5 min.", "BoltzTraP2, band interpolation and Boltzmann transport (16 atoms, 21 bands, 89 irreducible k-points): 6 s on 4 vCPUs (AMD EPYC).", "BoltzTraP2, band interpolation and search for valleys (16 atoms, 21 bands, 89 irreducible k-points): 2 s on 4 vCPUs (AMD EPYC).", "Together these used 2.6 vCPU-hours."]}}